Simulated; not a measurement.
{"formula": "Na2SrBr2Cl2", "space_group": "C2/m", "property": "Bader charges", "method": {"name": "r²SCAN+rVV10, with Bader's analysis of the density", "program": "our DFT code", "known_error": "In our tests on over 100 crystals, our DFT code's and VASP's mean charges of an element differed by 0.01 e in the median, and by about 0.3 e at most, in perchlorates, where our DFT code's match a calculation with all the electrons."}, "notes": ["A Bader charge is not an oxidation state: in a salt it's usually smaller, and in an alloy it also counts how the atoms share the space.", "Our own script averages the atoms' charges, and gives any maximum of the density on a bond between two like atoms of a non-metal or metalloid to those atoms.", "The remaining notes are on the crystal's structure and ground state.", "The gap of a halide in r²SCAN+rVV10 is typically 25 to 35% too narrow, by our tests."], "structure": {"cell": {"a": 14.787, "b": 4.233, "c": 6.914, "beta": 111.83}, "sites": [["Na", "4i", 0.2754, 0, 0.2859], ["Sr", "2a", 0, 0, 0], ["Br", "4i", 0.1215, 0, 0.4561], ["Cl", "4i", 0.3626, 0, 0.9982]], "relaxed_in": "r²SCAN+rVV10", "starting_structure": "a calculated one from the Alexandria database"}, "values": {"mean_charges_e": {"Na": 0.88, "Sr": 1.61, "Br": -0.83, "Cl": -0.85}, "mean_basin_volumes_Å3": {"Na": 9.6, "Sr": 19.3, "Br": 43.7, "Cl": 36.7}}, "ground_state": {"method": "r²SCAN+rVV10", "program": "our DFT code", "energy_above_hull_meV_per_atom": 92, "magnetic_order": "none"}, "notes_on_the_results": {"notes": ["The remaining notes are on the crystal's structure and ground state.", "The crystal's relaxation began in space group P-1 with 7 atoms in the primitive cell, and ended within 0.03 Å of the higher symmetry of space group C2/m."]}, "run_times": {"this_property": ["Our DFT code, r²SCAN+rVV10 single point with Bader charges (7 atoms, 210 k-points): 15 s on 16 vCPUs (Intel Xeon)."]}}